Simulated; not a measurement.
{"formula": "Rb2O", "space_group": "Fm-3m", "property": "the cohesive energy, and the share of it that comes from correlation", "method": {"name": "AFQMC on cohesion, starting from the crystal as relaxed in r²SCAN+rVV10", "program": "Our DFT code; VASP 6.6.1", "as_run": ["Our DFT code calculated the energy by auxiliary-field quantum Monte Carlo (AFQMC) for the structure that r²SCAN+rVV10 relaxed, in a supercell of 12 atoms at one k-point, with a basis made from PBEsol's orbitals. VASP carried it to the infinite crystal by the random-phase approximation (RPA) on Hartree–Fock orbitals."], "by_quantity": ["cohesive energy: AFQMC"], "in_general": "Auxiliary-field quantum Monte Carlo (AFQMC), without a constraint, in a supercell of up to 168 electrons, carried to the infinite crystal by Hartree–Fock and the random-phase approximation (RPA). It leaves out vibrations and spin–orbit coupling. Our DFT code does the random walk, with harder atomic datasets than a ground state's, at their own cutoff. VASP gives Hartree–Fock and the RPA. Our own scripts choose the supercells, extrapolate in the basis and the k-mesh, and add the parts.", "caveats": ["The error is judged from tests against measurements, the walk's noise and the supercell's shape."]}, "notes": ["Our DFT code calculated the energy by auxiliary-field quantum Monte Carlo (AFQMC) for the structure that r²SCAN+rVV10 relaxed, in a supercell of 12 atoms at one k-point, with a basis made from PBEsol's orbitals. VASP carried it to the infinite crystal by the random-phase approximation (RPA) on Hartree–Fock orbitals.", "The error is judged from tests against measurements, the walk's noise and the supercell's shape. Much of it cancels between two forms of one formula, whose corrections have differed by about 0.02 eV per atom in our runs. The walk had 260 orbitals, and was carried to a complete basis by walking with more for each electron in a cell of 3 atoms."], "caution": "Some of these results are doubtful; see the notes after them.", "values": {"cohesive_energy_by_AFQMC_in_eV_per_atom": 2.54, "correction_by_AFQMC_to_the_cohesive_energy_in_eV_per_atom": -0.09, "share_of_the_cohesive_energy_that_comes_from_correlation_in_%": 64}, "structure": {"cell": {"a": 6.691}, "sites": [["Rb", "8c", 0.25, 0.25, 0.25], ["O", "4a", 0, 0, 0]], "relaxed_in": "r²SCAN+rVV10", "starting_structure": "a measured one from the Crystallography Open Database"}, "notes_on_the_results": {"notes": ["Cohesive energy by AFQMC: 2.54 ± 0.06 eV per atom, from free atoms that are calculated in the same way, without zero-point motion.", "r²SCAN+rVV10 itself gives 2.63 eV per atom, so the correction by AFQMC is −0.09 ± 0.06.", "That correction is under twice its error, so it doesn't quite settle whether the two methods disagree.", "On the same structure, Hartree–Fock gives 0.92 eV per atom, and with the RPA's correlation on its orbitals it gives 2.21. The walk adds 0.33 to that, since at a complete basis the RPA overstates the free atoms' correlation more than the crystal's. So correlation gives 64 ± 1% of the cohesive energy."], "on_the_method": {"uncertainty_of_the_calculation": {"cohesive energy": "0.06 eV per atom"}}}, "run_times": {"this_calculation": ["Our DFT code, PBEsol ground state (3 atoms, 4×4×4 k-mesh): 1 s on 4 vCPUs (AMD EPYC).", "Our DFT code, free-projection AFQMC energy with its PBEsol orbitals (12 atoms, 1 k-point, 80 correlated electrons, 260 orbitals, statistical error of 0.7 meV per atom): 24 min on 32 vCPUs (Intel Xeon).", "Our DFT code, free-projection AFQMC energy with its PBEsol orbitals, 3 runs (3 atoms, 1 k-point, 20 correlated electrons): from 50 s (65 orbitals, statistical error of 1.6 meV per atom) to 5.2 min (230 orbitals, statistical error of 2.0 meV per atom) on 16 vCPUs, summing to 8.3 min."]}}